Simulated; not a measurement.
{"formula": "Sc2Se3", "space_group": "Fddd", "property": "a calculation that gave no result", "of": {"calculation": "the electrons' response", "settings": {"functional": "hse06"}}, "method": {"name": "the electrons' response in HSE06, for the crystal as relaxed in r²SCAN", "program": "dft"}, "structure": {"origin_choice": 2, "cell": {"a": 7.724, "b": 10.882, "c": 23.079}, "sites": [["Sc", "16g", 0.125, 0.125, 0.042], ["Sc", "16g", 0.125, 0.125, 0.3762], ["Se", "16e", 0.3703, 0.125, 0.125], ["Se", "32h", 0.1199, 0.3722, 0.2066]], "relaxed_in": "r²SCAN", "starting_structure": "a calculated one from the Materials Project"}, "ground_state": {"method": "r²SCAN", "program": "dft", "energy_above_hull_meV_per_atom": 0, "magnetic_order": "none"}, "notes_on_the_results": {"notes": ["It was stopped before it finished.", "The remaining notes are on the crystal's structure and ground state.", "At its size, the gap in r²SCAN is typically 20 to 40% too narrow, by our tests, and can be under half the real one."]}, "run_times": {"this_calculation": ["HSE06 single point (20 atoms, 25 k-points): 2.4 min on 16 vCPUs (AMD EPYC).", "HSE06 DFPT permittivity and Born charges with their ground state, unfinished (20 atoms, 25 k-points): 5.0 h on 16 vCPUs (AMD EPYC).", "Together these used 81 vCPU-hours."]}}